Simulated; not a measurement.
{"formula": "FrAuI2Cl", "space_group": "I4/mmm", "property": "relaxed structure and formation energy", "method": {"name": "r²SCAN+rVV10", "program": "our DFT code", "known_error": "On compounds with a large volume per atom in our tests, it missed measured formation enthalpies by 0.06 eV per atom and volumes by 1.7% on average."}, "notes": ["A learned potential took the relaxation's first steps, and DFT finished it. No distortion of lower symmetry was looked for, except any that an order of spins or orbitals brings, so the crystal may be unstable against one.", "The values with spin–orbit coupling rest on a further run, with no atom moved. All the others leave it out. In our tests on six compounds, our DFT code and VASP differed by 0.01 eV per atom on average in the coupling's effect on the formation energy.", "The hull is built from a list of measured and predicted phases of these elements, in the same method. Most of those were relaxed by a learned potential and then loosely by DFT, which in a few left the potential's cell as it was.", "A label such as Au1 counts that element's sites, in the structure's order.", "Our list of phases has no other structure of this formula, so none was compared.", "Nearly all the compounds of Fr from which the hull is built are copies of like elements' compounds, so a missing competing phase is likelier than usual.", "Francium has no stable isotope, so this crystal is radioactive."], "caution": "Some of these results are doubtful; see the notes after them.", "structure": {"cell": {"a": 8.173, "c": 11.242}, "sites": [["Fr", "4d", 0, 0.5, 0.25], ["Au", "2a", 0, 0, 0], ["Au", "2b", 0, 0, 0.5], ["I", "8h", 0.2315, 0.2315, 0], ["Cl", "4e", 0, 0, 0.2935]], "relaxed_in": "r²SCAN+rVV10", "before_relaxation": {"source": "a guess, made by putting other elements into another crystal's structure, with its cell estimated from like compounds, by learned potentials and a fit to DFT's volumes", "space_group": "I4/mmm", "cell": {"a": 8.272, "c": 11.541}, "sites": [["Fr", "4d", 0, 0.5, 0.25], ["Au", "2a", 0, 0, 0], ["Au", "2b", 0, 0, 0.5], ["I", "8h", 0.2317, 0.2317, 0], ["Cl", "4e", 0, 0, 0.2965]]}}, "values": {"formation_energy_eV_per_atom": -0.964, "energy_above_hull_meV_per_atom": 7, "band_gap_eV": 0.61, "gap_is_direct": false, "least_direct_gap_eV": 0.63, "density_g_per_cm3": 6.27, "volume_Å3_per_atom": 37.54, "magnetic_order": "none", "formation_energy_with_spin_orbit_eV_per_atom": -0.953, "band_gap_with_spin_orbit_eV": 0.53, "least_direct_gap_with_spin_orbit_eV": 0.54, "dimensions_of_bonding": 3, "is_polar": false, "nearest_neighbours_Å": {"Au–Cl": 2.32, "Au–I": 2.68, "Fr–I": 4.04}, "neighbours": {"Fr": "8 I at 4.04 Å and 4 Cl at 4.12 Å [FrI₈Cl₄ cuboctahedron]", "Au1": "4 I at 2.68 Å [AuI₄ square]", "Au2": "2 Cl at 2.32 Å (180° apart) and 4 I at 3.10 Å", "I": "2 Au at 2.68 and 3.10 Å (180° apart) and 4 Fr at 4.04 Å", "Cl": "1 Au at 2.32 Å and 4 Fr at 4.12 Å"}, "lowest_mixture_of_other_formulas": [{"formula": "FrAuI3", "space_group": "I4/mmm", "share_of_atoms": 0.667, "formation_energy_eV_per_atom": -0.806, "structure_is_by_analogy": true}, {"formula": "FrAuCl3", "space_group": "I4/mmm", "share_of_atoms": 0.333, "formation_energy_eV_per_atom": -1.301, "structure_is_by_analogy": true}], "energy_above_that_mixture_meV_per_atom": 7}, "notes_on_the_results": {"notes": ["With a gap as narrow as this crystal's, r²SCAN+rVV10 can put the wrong valley lowest, as it does in Ge.", "Through its 4 I, Au1 shares corners with 4 Au (Au–I–Au 180°). Through its 4 I and 2 Cl, Au2 shares corners with 4 Au (Au–I–Au 180°). That count leaves out Fr.", "The formation energy is relative to bcc Fr (a calculated form, as the solid has never been made), fcc Au, solid I₂ and Cl₂ molecules.", "The relaxed crystal is itself among the listed phases, one built by analogy with a form of CsAuI₂Cl.", "No moments survive from a start with parallel spins.", "The band gap is indirect, from a point near k = (0.44, 0, 0.03) to a point near k = (0.49, 0, 0.08). At their nearest, the two edges' k-points lie 0.05 Å⁻¹ apart. The least direct gap lies at a point near k = (0.48, 0, 0). Here k is in the reciprocal axes of the conventional cell.", "Spin–orbit coupling changes the gap by at most a third, and on average narrows the direct gaps by under a third of the least one, so the bands are taken not to be inverted by it.", "In our tests on compounds of Rh, Ir, Pd, Pt or Au with oxygen or a halogen, so narrow a gap in r²SCAN+rVV10 was typically 45 to 65% narrower than HSE06's, which may itself be too wide."]}, "run_times": {"relaxation_and_ground_state": ["The learned potential PET-MAD, first guess at the structure, which DFT may not use (10 atoms): 9 s on 4 vCPUs (AMD EPYC).", "Our DFT code, r²SCAN+rVV10 single point, 3 runs (10 atoms): from 29 s (3×3×3 k-mesh) to 54 s (3×3×3 k-mesh, spin-polarised) on 4 vCPUs (Intel Xeon), summing to 2.2 min.", "Our DFT code, r²SCAN+rVV10 relaxation, 2 runs (10 atoms): 30 s (5×5×5 k-mesh, 2 steps) and 40 s (75 k-points, 7 steps) on 16 vCPUs.", "Our DFT code, r²SCAN+rVV10 single point with band energies, 2 runs (10 atoms, 75 k-points): 26 s (bands at 60 k-points) and 26 s (bands at 56 k-points) on 16 vCPUs (Intel Xeon).", "Our DFT code, r²SCAN+rVV10 single point with band energies, 2 runs (10 atoms, 75 k-points): 45 s (bands at 23 k-points) and 47 s (bands at 11 k-points) on 4 vCPUs (Intel Xeon).", "Our DFT code, r²SCAN+rVV10+SOC single point with band energies, 2 runs (10 atoms, 3×3×3 k-mesh): 65 s (bands at 9 k-points) and 9.2 min (with a search for the band edges over many further k-points) on 16 vCPUs (Intel Xeon).", "Together these used 3.6 vCPU-hours."]}}